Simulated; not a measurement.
{"formula": "Zn8Se7S", "space_group": "F-43m", "property": "phonon-limited carrier mobility", "of": {"carriers": "holes"}, "method": {"name": "Iterated Boltzmann equation with all phonons and electron–phonon matrix elements in PBEsol at the structure given, dipoles and quadrupoles included, on bands that our own script fitted to HSE06's, with spin–orbit coupling in the bands but not in the permittivities", "program": "ABINIT 10.8.3, and our DFT code for HSE06's bands", "known_error": "It leaves out defects, dopants and two-phonon scattering, and in our tests on ten mobilities it gave 0.7 to 3.2 times the measured value, and typically 1.7 times."}, "notes": ["The mobility is the ordered model's. Order can split the bands' edges, and scattering by disorder is left out, so the disordered alloy's may be several times lower.", "The permittivities are PBEsol's, with its gap widened by 1.24 eV, as much as HSE06 widens it between PBEsol's edges. 1/ε∞ − 1/ε₀, together with the polar phonons' energy, sets how strongly those of long wavelength scatter. The polar phonons that scatter most may lie below the highest. At shorter wavelengths the scattering keeps more of PBEsol's own screening.", "The remaining notes are on the crystal's structure and ground state.", "The gap in r²SCAN is typically 20 to 30% too narrow, by our tests."], "values": {"drift_mobility_300K_cm2_per_V_s": 75, "weighted_mobility_300K_cm2_per_V_s": 78, "diffusion_coefficient_300K_cm2_per_s": 1.9, "momentum_relaxation_time_300K_fs": 29, "acoustic_branches_share_of_resistance_to_nearest_5_percent": 5, "conductivity_mass_300K_in_electron_masses": 0.68, "density_of_states_mass_of_all_valleys_300K_in_electron_masses": 1.0, "effective_density_of_states_300K_1e19_per_cm3": 2.6, "modelled_seebeck_coefficient_at_1e18_per_cm3_300K_microvolt_per_K": 450, "modelled_highest_power_factor_300K_microwatt_per_cm_K2": 9.2, "electronic_permittivity": 6.1, "static_permittivity": 9.2, "highest_phonon_energy_meV": 36}, "structure": {"cell": {"a": 11.264}, "sites": [["Zn", "16e", 0.1252, 0.1252, 0.1252], ["Zn", "16e", 0.6216, 0.6216, 0.6216], ["Se", "4a", 0, 0, 0], ["Se", "24g", 0.5006, 0.25, 0.25], ["S", "4b", 0.5, 0.5, 0.5]], "relaxed_in": "r²SCAN", "starting_structure": "an ordered model of a disordered alloy, made by putting other elements into a structure from the Materials Project or the Crystallography Open Database and relaxing it with the learned potential PET-OMat"}, "ground_state": {"method": "r²SCAN", "program": "our DFT code", "energy_above_hull_meV_per_atom": 5, "magnetic_order": "none"}, "notes_on_the_results": {"notes": ["The holes lie in one valley at Γ. The band nearest the gap holds 92% of the holes, and the next bands hold the rest.", "The Seebeck coefficient and the power factor are from a model with these carriers alone, in which the conductivity is a power of the energy, fitted to the Boltzmann equation's solution. The power factor is the highest within the doping that the model covers, at about 3 × 10¹⁹ per cm³. The model leaves out scattering by dopants, screening by their carriers, and phonon drag. In our tests on 19 samples of seven crystals, within the doping that it covers, the model gave 0.3 to 1.4 times the measured Seebeck coefficients, and typically 0.8 times. It gave 1.2 to 6 times four measured power factors. With a third as many wavevectors the power factor is 23% higher. On that mesh the mobility changes the other way, so the difference comes from the model's fitted exponent or the density-of-states mass.", "With PBEsol's own bands (conductivity mass 0.75 mₑ) and electronic permittivity (7.3), the mobility would be about 1.2 times as high. With a third as many wavevectors for the carriers, the mobility is 8% lower."]}, "run_times": {"this_property": ["ABINIT, PBEsol search for band valleys with its ground state (16 atoms, bands with spin–orbit coupling): 2.2 h on 32 vCPUs (AMD EPYC).", "ABINIT, PBEsol DFPT electron–phonon coupling with its ground state and iterative Boltzmann mobilities (16 atoms, 2×2×2 q-mesh, k-meshes up to 30×30×30 near the band edge, bands with spin–orbit coupling): 17 h on 60 vCPUs (AMD EPYC)."]}}